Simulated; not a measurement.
{"formula": "ZnIr2Se4", "space_group": "Fd-3m", "property": "relaxed structure and formation energy", "method": {"name": "r²SCAN", "program": "dft", "known_error": "On compounds other than oxides and halides in our tests, it missed measured formation enthalpies by 0.06 eV per atom and volumes by 1.6% on average. Its competing phases and elements may have used one too. Put on one zero, their energies agreed within 0.13 meV per atom in nine of ten, but about one magnetic run in fifty ended in another state."}, "notes": ["A learned potential took the relaxation's first steps, and DFT finished it. No distortion of lower symmetry was looked for, except any that an order of spins or orbitals brings, so the crystal may be unstable against one.", "The values with spin–orbit coupling rest on a further run, with no atom moved. All the others leave it out.", "The hull is built from a list of measured and predicted phases of these elements, in the same method. Most of those were relaxed by a learned potential and then loosely by DFT, which in a few left the potential's cell as it was.", "In our tests the cohesive energies of 22 transition metals missed by 0.4 eV per atom on average, and a compound carries its elements' errors in proportion.", "The formation energy is relative to hcp Zn, fcc Ir and trigonal Se.", "Our list of phases has no other structure of this formula, so none was compared."], "values": {"formation_energy_eV_per_atom": -0.486, "energy_above_hull_meV_per_atom": 25, "cohesive_energy_eV_per_atom": 4.18, "band_gap_eV": 0.9, "gap_is_direct": false, "least_direct_gap_eV": 0.93, "density_g_per_cm3": 8.79, "volume_Å3_per_atom": 20.67, "magnetic_order": "none", "formation_energy_with_spin_orbit_eV_per_atom": -0.484, "band_gap_with_spin_orbit_eV": 0.9, "least_direct_gap_with_spin_orbit_eV": 0.91, "dimensions_of_bonding": 3, "is_polar": false, "nearest_neighbours_Å": {"Ir–Se": 2.49, "Zn–Se": 2.51}, "neighbours": {"Zn": "4 Se at 2.51 Å [ZnSe₄ tetrahedron]", "Ir": "6 Se at 2.49 Å [IrSe₆ octahedron, angles 83 to 97°]", "Se": "3 Ir at 2.49 Å and 1 Zn at 2.51 Å"}, "shortest_distances_of_other_pairs_Å": {"Ir–Ir": 3.71}, "lowest_mixture_of_other_formulas": [{"formula": "IrSe2", "space_group": "Pnma", "share_of_atoms": 0.643, "formation_energy_eV_per_atom": -0.416, "structure_is_from": "the Materials Project"}, {"formula": "ZnSe", "space_group": "F-43m", "share_of_atoms": 0.286, "formation_energy_eV_per_atom": -0.851, "structure_is_from": "the Materials Project"}, {"formula": "Ir", "share_of_atoms": 0.071}], "energy_above_that_mixture_meV_per_atom": 25}, "structure": {"origin_choice": 2, "cell": {"a": 10.5}, "sites": [["Zn", "8a", 0.125, 0.125, 0.125], ["Ir", "16d", 0.5, 0.5, 0.5], ["Se", "32e", 0.2632, 0.2632, 0.2632]], "relaxed_in": "r²SCAN", "before_relaxation": {"source": "a calculated one from the Open Quantum Materials Database", "space_group": "Fd-3m", "origin_choice": 2, "cell": {"a": 10.604}, "sites": [["Zn", "8a", 0.125, 0.125, 0.125], ["Ir", "16d", 0.5, 0.5, 0.5], ["Se", "32e", 0.2642, 0.2642, 0.2642]]}}, "notes_on_the_results": {"notes": ["Through its 4 Se, Zn shares corners with 12 Ir. Through its 6 Se, Ir shares edges with 6 Ir, and corners with 6 Zn.", "No moments survive from a start with parallel spins.", "The band gap is indirect, from a point near k = (1, 0.22, 0.22) to a point near k = (0.89, 0, 0). At their nearest, the two edges' k-points lie 0.20 Å⁻¹ apart. The least direct gap lies at a point near k = (0.91, 0, 0). Here k is in the reciprocal axes of the conventional cell.", "At its size, the gap in r²SCAN is typically 20 to 40% too narrow, by our tests, and can be under half the real one."]}, "run_times": {"relaxation_and_ground_state": ["The learned potential PET-MAD, first guess at the structure, which DFT may not use (14 atoms): 12 s on 4 vCPUs (Intel Xeon).", "r²SCAN single point, 3 runs (14 atoms): from 10 s (4×4×4 k-mesh) to 13 s (5×5×5 k-mesh) on 4 vCPUs (AMD EPYC), summing to 36 s.", "r²SCAN relaxation (14 atoms, 3×3×3 k-mesh, 5 steps): 12 s on 4 vCPUs (AMD EPYC).", "r²SCAN single point with band energies, 3 runs (14 atoms, 5×5×5 k-mesh): from 14 s (bands at 19 k-points) to 22 s (bands at 34 k-points) on 4 vCPUs (AMD EPYC), summing to 53 s.", "r²SCAN+SOC single point with band energies (14 atoms, 4×4×4 k-mesh, bands at 10 k-points): 15 s on 16 vCPUs (AMD EPYC).", "Together these used 12 vCPU-minutes."]}}